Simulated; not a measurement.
{"formula": "C18H18O5", "space_group": "C2", "property": "electric field gradients and quadrupole couplings", "method": {"name": "r²SCAN+rVV10", "program": "dft", "known_error": "In our tests on 74 crystals, 83 quadrupole couplings of various elements lay typically 10% from the measured ones, and within 25% four times in five, though small ones can be far off."}, "notes": ["The gradients are for atoms at rest. Vzz is the tensor's principal value of largest size. A coupling is the size of eQVzz/h, for the isotope's tabulated quadrupole moment Q (Stone, IAEA, INDC(NDS)-0833, 2021). A site's number counts its element's sites in the structure's order.", "Our tests had no ²H. Where water or a CH₃, NH₃ or NH₄ group turns, a measured coupling is an average, and can be far smaller.", "The remaining notes are on the crystal's structure and ground state.", "In a crystal of molecules, the gap in r²SCAN+rVV10 was typically 35 to 45% narrower than by G₀W₀ in our tests."], "caution": "Some of these results are doubtful; see the notes after them.", "values": {"sites": {"C1": {"Vzz_1e21_V_per_m2": 3.7, "asymmetry": 0.25}, "C2": {"Vzz_1e21_V_per_m2": 4.71, "asymmetry": 0.09}, "C3": {"Vzz_1e21_V_per_m2": 1.76, "asymmetry": 0.31}, "C4": {"Vzz_1e21_V_per_m2": 3.46, "asymmetry": 0.09}, "C5": {"Vzz_1e21_V_per_m2": -3.76, "asymmetry": 0.18}, "C6": {"Vzz_1e21_V_per_m2": 1.92, "asymmetry": 0.24}, "C7": {"Vzz_1e21_V_per_m2": 2.4, "asymmetry": 0.35}, "C8": {"Vzz_1e21_V_per_m2": 3.64, "asymmetry": 0.08}, "C9": {"Vzz_1e21_V_per_m2": 4.97, "asymmetry": 0.19}, "H1": {"Vzz_1e21_V_per_m2": 2.66, "asymmetry": 0.06, "isotope": "2H", "quadrupole_coupling_size_MHz": 0.184, "highest_NQR_line_MHz": 0.141}, "H2": {"Vzz_1e21_V_per_m2": 2.9, "asymmetry": 0.09, "isotope": "2H", "quadrupole_coupling_size_MHz": 0.2, "highest_NQR_line_MHz": 0.155}, "H3": {"Vzz_1e21_V_per_m2": 2.55, "asymmetry": 0.08, "isotope": "2H", "quadrupole_coupling_size_MHz": 0.176, "highest_NQR_line_MHz": 0.136}, "H4": {"Vzz_1e21_V_per_m2": 2.57, "asymmetry": 0.07, "isotope": "2H", "quadrupole_coupling_size_MHz": 0.178, "highest_NQR_line_MHz": 0.136}, "H5": {"Vzz_1e21_V_per_m2": 2.57, "asymmetry": 0.09, "isotope": "2H", "quadrupole_coupling_size_MHz": 0.178, "highest_NQR_line_MHz": 0.137}, "H6": {"Vzz_1e21_V_per_m2": 2.83, "asymmetry": 0.07, "isotope": "2H", "quadrupole_coupling_size_MHz": 0.195, "highest_NQR_line_MHz": 0.15}, "H7": {"Vzz_1e21_V_per_m2": 2.83, "asymmetry": 0.03, "isotope": "2H", "quadrupole_coupling_size_MHz": 0.196, "highest_NQR_line_MHz": 0.148}, "H8": {"Vzz_1e21_V_per_m2": 2.41, "asymmetry": 0.06, "isotope": "2H", "quadrupole_coupling_size_MHz": 0.167, "highest_NQR_line_MHz": 0.128}, "H9": {"Vzz_1e21_V_per_m2": 2.84, "asymmetry": 0.06, "isotope": "2H", "quadrupole_coupling_size_MHz": 0.196, "highest_NQR_line_MHz": 0.15}, "O1": {"Vzz_1e21_V_per_m2": -19.3, "asymmetry": 0.83, "Vzz_axis": "at 90° to its shortest bond (to C)", "isotope": "17O", "quadrupole_coupling_size_MHz": 12.0, "highest_NQR_line_MHz": 3.25}, "O2": {"Vzz_1e21_V_per_m2": 16.6, "asymmetry": 0.58, "Vzz_axis": "at 29° to its shortest bond (to C)", "isotope": "17O", "quadrupole_coupling_size_MHz": 10.3, "highest_NQR_line_MHz": 2.92}, "O3": {"Vzz_1e21_V_per_m2": -17.3, "asymmetry": 0.25, "Vzz_axis": "at 90° to its shortest bond (to C)", "isotope": "17O", "quadrupole_coupling_size_MHz": 10.7, "highest_NQR_line_MHz": 3.17}}}, "structure": {"cell": {"a": 15.164, "b": 4.408, "c": 11.772, "beta": 113.61}, "sites": [["C", "4c", 0.0002, 0, 0.9013], ["C", "4c", 0.0137, 0.8046, 0.8053], ["C", "4c", 0.0876, 0.4261, 0.6691], ["C", "4c", 0.1272, 0.2267, 0.6114], ["C", "4c", 0.141, 0.5019, 0.7935], ["C", "4c", 0.2187, 0.1018, 0.6749], ["C", "4c", 0.2332, 0.379, 0.858], ["C", "4c", 0.2287, 0.6806, 0.2005], ["C", "4c", 0.2439, 0.3919, 0.3902], ["H", "4c", 0.0038, 0.9424, 0.7239], ["H", "4c", 0.0165, 0.5202, 0.6193], ["H", "4c", 0.0374, 0.6157, 0.2225], ["H", "4c", 0.0683, 0.1218, 0.1422], ["H", "4c", 0.0584, 0.1686, 0.9366], ["H", "4c", 0.0877, 0.1655, 0.5148], ["H", "4c", 0.1582, 0.5829, 0.1495], ["H", "4c", 0.2051, 0.8387, 0.5137], ["H", "4c", 0.2278, 0.9386, 0.0454], ["O", "2a", 0, 0.8158, 0], ["O", "4c", 0.1103, 0.6892, 0.8597], ["O", "4c", 0.1633, 0.2802, 0.3477]], "relaxed_in": "r²SCAN+rVV10", "starting_structure": "a measured one from the Crystallography Open Database"}, "ground_state": {"method": "r²SCAN+rVV10", "program": "dft", "energy_above_hull_meV_per_atom": 228, "magnetic_order": "none"}, "notes_on_the_results": {"notes": ["By Löwdin's projections, O1's p orbital along the axis of Vzz holds 1.89 electrons, and the two across it 1.43 each on average; O2's p orbital along the axis of Vzz holds 1.26 electrons, and the two across it 1.72 each on average; O3's p orbital along the axis of Vzz holds 1.85 electrons, and the two across it 1.45 each on average. These counts move charge from anions to cations, so they compare only between sites with like neighbours, and to about 0.03 electron. In our tests such counts followed large changes of a gradient, but not always those of about 10%.", "Where the asymmetry is near 1, Vzz's sign and axis say little.", "The remaining notes are on the crystal's structure and ground state.", "Its volume ends 5% smaller than in the measured structure from which it began. The calculation leaves out thermal and zero-point expansion."]}, "run_times": {"this_property": ["r²SCAN+rVV10 single point with electric field gradients (41 atoms, 120 k-points): 15 s on 16 vCPUs (AMD EPYC).", "r²SCAN+rVV10 single point (41 atoms, 120 k-points): 26 s on 16 vCPUs (AMD EPYC).", "Together these used 11 vCPU-minutes."]}}